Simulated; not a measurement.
{"formula": "HgCdS2", "space_group": "R3m", "property": "Bader charges", "method": {"name": "r²SCAN+rVV10, with Bader's analysis of the density", "program": "our DFT code", "known_error": "In our tests on over 100 crystals, our DFT code's and VASP's mean charges of an element differed by 0.01 e in the median, and by about 0.3 e at most, in perchlorates, where our DFT code's match a calculation with all the electrons."}, "notes": ["Sites are numbered by element in the order of the structure's list, and are given only where an element's atoms differ by 0.05 e or more.", "A Bader charge is not an oxidation state: in a salt it's usually smaller, and in an alloy it also counts how the atoms share the space.", "Our own script averages the atoms' charges, and gives any maximum of the density on a bond between two like atoms of a non-metal or metalloid to those atoms.", "The values leave out spin–orbit coupling."], "caution": "The crystal's structure or ground state is in some doubt; see the notes after the results.", "values": {"mean_charges_e": {"Hg": 0.59, "Cd": 0.93, "S": -0.76}, "charges_of_unlike_sites_e": {"S1": -0.84, "S2": -0.68}, "mean_basin_volumes_Å3": {"Hg": 25.1, "Cd": 20.6, "S": 27.8}}, "structure": {"cell": {"a": 4.156, "c": 20.303}, "sites": [["Hg", "3a", 0, 0, 0], ["Cd", "3a", 0, 0, 0.4991], ["S", "3a", 0, 0, 0.1258], ["S", "3a", 0, 0, 0.624]], "relaxed_in": "r²SCAN+rVV10", "starting_structure": "a calculated one from the Alexandria database"}, "ground_state": {"method": "r²SCAN+rVV10", "program": "our DFT code", "energy_above_hull_meV_per_atom": 25, "magnetic_order": "none"}, "notes_on_the_results": {"notes": ["The remaining notes are on the crystal's structure and ground state.", "In r²SCAN+rVV10, a gap as narrow as this crystal's is often half the real one, or less."]}, "run_times": {"this_property": ["Our DFT code, r²SCAN+rVV10 single point with Bader charges (4 atoms, 392 k-points): 12 s on 4 vCPUs (AMD EPYC)."]}}